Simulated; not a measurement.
{"formula": "Mg4Co7Sb6", "space_group": "Im-3m", "property": "plasma frequency and Fermi velocity", "method": {"name": "r²SCAN", "program": "The DFT code and BoltzTraP2 26.3.1", "known_error": "In our tests on 28 metals, its plasma frequencies missed the measured ones by 13% in the median and were mostly too high, most of all in the magnets Fe and FeSn, at 1.7 and 2.6 times the measured."}, "notes": ["BoltzTraP2 interpolated the bands from 453 irreducible k-points. The sums over the Fermi surface are at 300 K, without spin–orbit coupling, averaged over magnetic domains. The plasma frequency is Drude's, unscreened. All electrons are taken to have one mean free path λ, which isn't calculated. Correlations that make electrons heavier are left out.", "These are the figures of the magnetic order that is given, and can change much with that order.", "The remaining notes are on the crystal's structure and ground state.", "r²SCAN puts the magnetic metals Cr, Fe and Co too low in energy beside many of their compounds, so one that has been made can seem unstable, most of all where that element is among its competing phases.", "r²SCAN can give a metal moments that are too large, or that the real one lacks, and can choose the wrong order."], "caution": "The crystal's structure or ground state is in some doubt; see the notes after the results.", "structure": {"cell": {"a": 8.238}, "sites": [["Mg", "8c", 0.25, 0.25, 0.25], ["Co", "2a", 0, 0, 0], ["Co", "12d", 0.25, 0, 0.5], ["Sb", "12e", 0.3122, 0, 0]], "relaxed_in": "r²SCAN", "starting_structure": "a guess, made by putting other elements into a known structure and scaling its cell"}, "values": {"plasma_frequency_eV": 1.62, "rms_fermi_velocity_1e5_m_per_s": 2.6, "resistivity_times_mean_free_path_1e-16_ohm_m2": 51.5, "spin_polarisation_of_current_percent": 12}, "ground_state": {"method": "r²SCAN", "program": "dft", "energy_above_hull_meV_per_atom": 190, "magnetic_order": "ferrimagnetic"}, "notes_on_the_results": {"notes": ["The mean plasma frequency is 1.21 eV for the majority spin and 1.07 eV for the minority spin, which add in squares. In these sums the two spins have 0.12 and 0.12 states per eV and atom, with root-mean-square velocities of 2.76 and 2.42 × 10⁵ m/s. With one relaxation time, the current's spin polarisation is 12%, in favour of the majority spin.", "The remaining notes are on the crystal's structure and ground state.", "A non-collinear magnetic order, of which none was calculated, is likely to be lower.", "In its magnetic order, a distortion strains the crystal by up to 0.2% and shifts atoms by up to 0.01 Å, which is averaged out in the structure that is given."]}, "run_times": {"this_property": ["r²SCAN single point with band energies, 7 runs (17 atoms, 8×8×8 k-mesh, spin-polarised): from 41 s (bands at 36 k-points) to 2.8 min (bands at 320 k-points) on 16 vCPUs (Intel Xeon), summing to 12 min.", "BoltzTraP2, band interpolation and Boltzmann transport, 4 runs (17 atoms, 13 bands): from 5 s (36 irreducible k-points) to 7 s (453 irreducible k-points) on 4 vCPUs (AMD EPYC), summing to 23 s.", "Together these used 3.3 vCPU-hours."]}}